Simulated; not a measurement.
{"formula": "K2TlPuBr6", "space_group": "P2_1/c", "property": "electric field gradients and quadrupole couplings", "method": {"name": "r²SCAN+U (U = 1 eV on Pu)", "program": "dft", "known_error": "In our tests on 74 crystals, none a known magnet or with a U, 83 quadrupole couplings lay typically 10% from the measured ones, but small ones can be far off, and in four salts with nearly degenerate d orbitals Fe's Mössbauer splittings were mostly 1.6 to 3 times too large."}, "notes": ["The gradients are for atoms at rest. Vzz is the tensor's principal value of largest size. A coupling is the size of eQVzz/h, for the isotope's tabulated quadrupole moment Q (Stone, IAEA, INDC(NDS)-0833, 2021). A site's number counts its element's sites in the structure's order.", "Spin–orbit coupling is left out, which can move the gradients at and beside Tl and Pu. In our tests it moved some heavy elements' by next to nothing, and Bi's in Bi₂Se₃ by over half.", "We haven't compared a gradient at Tl with measurement, so the known error doesn't cover it.", "The gradients are those of the magnetic state, whose order, uneven filling of the orbitals or slight distortion can give a site a gradient or an asymmetry that the structure's symmetry forbids. Where it makes a site's atoms differ, the largest is given. An NQR line leaves out the hyperfine field of that order, which would split it.", "The remaining notes are on the crystal's structure and ground state.", "With spin–orbit coupling a gap in r²SCAN+U is usually too narrow, so it needn't be nearer the real one than the gap without.", "r²SCAN+U can choose the wrong magnetic order, or give one to a crystal that really has none."], "caution": "The crystal's structure or ground state is in some doubt; see the notes after the results.", "values": {"sites": {"K": {"Vzz_1e21_V_per_m2": 0.96, "asymmetry": 0.77, "isotope": "39K", "quadrupole_coupling_size_MHz": 1.4, "highest_NQR_line_MHz": 0.769}, "Tl": {"Vzz_1e21_V_per_m2": -3.61, "asymmetry": 0.36}, "Pu": {"Vzz_1e21_V_per_m2": null}, "Br1": {"Vzz_1e21_V_per_m2": 6.46, "asymmetry": 0.29, "Vzz_axis": "at 19° to its shortest bond (to Pu)", "isotope": "79Br", "quadrupole_coupling_size_MHz": 48.2, "highest_NQR_line_MHz": 24.5}, "Br2": {"Vzz_1e21_V_per_m2": 10.3, "asymmetry": 0.2, "Vzz_axis": "towards a neighbouring Pu", "isotope": "79Br", "quadrupole_coupling_size_MHz": 77.0, "highest_NQR_line_MHz": 38.8}, "Br3": {"Vzz_1e21_V_per_m2": 8.14, "asymmetry": 0.51, "Vzz_axis": "towards a neighbouring Pu", "isotope": "79Br", "quadrupole_coupling_size_MHz": 60.8, "highest_NQR_line_MHz": 31.7}}}, "structure": {"cell": {"a": 7.783, "b": 8.529, "c": 13.324, "beta": 122.42}, "sites": [["K", "4e", 0.2033, 0.0898, 0.7408], ["Tl", "2a", 0, 0, 0], ["Pu", "2d", 0.5, 0, 0.5], ["Br", "4e", 0.1369, 0.1722, 0.4401], ["Br", "4e", 0.2607, 0.7155, 0.4192], ["Br", "4e", 0.4119, 0.064, 0.2648]], "relaxed_in": "r²SCAN+U (U = 1 eV on Pu)", "starting_structure": "a calculated one from the Alexandria database"}, "ground_state": {"method": "r²SCAN+U", "program": "dft", "energy_above_hull_meV_per_atom": 22, "magnetic_order": "ferromagnetic", "kind_of_order_is_decided_in_this_method": false}, "notes_on_the_results": {"notes": ["In 10²¹ V/m², Vzz comes out as −5.31 (asymmetry 0.75) at Pu. That isn't given as a value, since the f shell may be partly filled, and this calculation can't be relied on for which of its orbitals are filled.", "By Löwdin's projections, Br1's p orbital along the axis of Vzz holds 1.76 electrons, and the two across it 1.86 each on average; Br2's p orbital along the axis of Vzz holds 1.75 electrons, and the two across it 1.87 each on average; Br3's p orbital along the axis of Vzz holds 1.75 electrons, and the two across it 1.86 each on average. These counts move charge from anions to cations, so they compare only between sites with like neighbours, and to about 0.03 electron. In our tests an imbalance of under 0.2 electron followed the gradient poorly.", "The remaining notes are on the crystal's structure and ground state.", "The ground state's moments on plutonium are the spins alone, without the orbital moments that spin–orbit coupling brings. The real moments on plutonium, and their order, may be quite different, or they may vanish.", "The magnetic order is undecided, since the lowest states are too close to rank with confidence. The spins lie 7.8 Å or more apart and hardly couple, so they would be paramagnetic at all but the lowest temperatures.", "The electrons with a U may settle in several states, and this is the lowest that a search found in this cell."]}, "run_times": {"this_property": ["r²SCAN+U single point with electric field gradients (20 atoms, 60 k-points, spin-polarised): 66 s on 16 vCPUs (Intel Xeon).", "r²SCAN+U single point (20 atoms, 60 k-points, spin-polarised): 60 s on 16 vCPUs (AMD EPYC).", "Together these used 34 vCPU-minutes."]}}